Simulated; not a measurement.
{"formula": "ScMn6Ge6", "space_group": "Immm", "property": "plasma frequency and Fermi velocity", "method": {"name": "r²SCAN", "program": "The DFT code and BoltzTraP2 26.3.1", "known_error": "In our tests on 28 metals, its plasma frequencies missed the measured ones by 13% in the median and were mostly too high, most of all in the magnets Fe and FeSn, at 1.7 and 2.6 times the measured."}, "notes": ["BoltzTraP2 interpolated the bands from 4508 irreducible k-points. The sums over the Fermi surface are at 300 K, without spin–orbit coupling. The plasma frequency is Drude's, unscreened. All electrons are taken to have one mean free path λ, which isn't calculated. Correlations that make electrons heavier are left out.", "These are the figures of the magnetic order that is given, and can change much with that order.", "The remaining notes are on the crystal's structure and ground state.", "r²SCAN can give a metal moments that are too large, or that the real one lacks, and can choose the wrong order."], "caution": "The crystal's structure or ground state is in some doubt; see the notes after the results.", "structure": {"cell": {"a": 5.119, "b": 8.103, "c": 8.856}, "sites": [["Sc", "2a", 0, 0, 0], ["Mn", "4h", 0, 0.2455, 0.5], ["Mn", "8k", 0.25, 0.25, 0.25], ["Ge", "4g", 0, 0.3395, 0], ["Ge", "4i", 0, 0, 0.3312], ["Ge", "4j", 0.5, 0, 0.1617]], "relaxed_in": "r²SCAN", "starting_structure": "a calculated one from the Alexandria database"}, "values": {"plasma_frequency_eV": 3.0, "rms_fermi_velocity_1e5_m_per_s": 3.49, "resistivity_times_mean_free_path_1e-16_ohm_m2": 21.9, "lowest_plasma_frequency_eV": 2.51, "highest_plasma_frequency_eV": 3.8, "resistivity_times_mean_free_path_along_best_axis_1e-16_ohm_m2": 15.9, "resistivity_times_mean_free_path_along_worst_axis_1e-16_ohm_m2": 28.7, "spin_polarisation_of_current_percent": 16}, "ground_state": {"method": "r²SCAN", "program": "dft", "energy_above_hull_meV_per_atom": 20, "magnetic_order": "ferromagnetic", "kind_of_order_is_decided_in_this_method": false}, "notes_on_the_results": {"notes": ["The plasma frequency is 3.80 eV along b, 2.51 along c and 2.51 along a, with a root mean square of 3.00.", "The resistivity times λ is 15.9 × 10⁻¹⁶ Ω m² along b, 25.6 along a and 28.7 along c, with a harmonic mean of 21.9.", "The mean plasma frequency is 2.28 eV for the majority spin and 1.95 eV for the minority spin, which add in squares. In these sums the two spins have 0.18 and 0.22 states per eV and atom, with root-mean-square velocities of 3.94 and 3.06 × 10⁵ m/s. With one relaxation time, the current's spin polarisation is 16%, in favour of the majority spin.", "The remaining notes are on the crystal's structure and ground state.", "Another structure of this formula, a measured one (COD 1521310) in space group P6/mmm, lies 18 meV per atom below the crystal.", "The magnetic order is undecided, since the lowest states are too close to rank with confidence."]}, "run_times": {"this_property": ["r²SCAN single point with band energies, 19 runs (13 atoms, 576 k-points, spin-polarised): from 31 s (bands at 89 k-points) to 2.8 min (bands at 320 k-points) on 16 vCPUs, summing to 25 min.", "BoltzTraP2, band interpolation and Boltzmann transport, 4 runs (13 atoms): from 4 s (10 bands, 89 irreducible k-points) to 22 s (12 bands, 1,408 irreducible k-points) on 4 vCPUs (AMD EPYC), summing to 39 s.", "BoltzTraP2, band interpolation and Boltzmann transport (13 atoms, 12 bands, 4,508 irreducible k-points): 65 s on 32 vCPUs (AMD EPYC).", "Together these used 7.4 vCPU-hours."]}}